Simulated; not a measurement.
{"formula": "Sc2NiGa3", "space_group": "Cm", "property": "plasma frequency and Fermi velocity", "method": {"name": "r²SCAN", "program": "The DFT code and BoltzTraP2 26.3.1", "known_error": "In our tests on 28 metals, its plasma frequencies missed the measured ones by 13% in the median and were mostly too high, most of all in the magnets Fe and FeSn, at 1.7 and 2.6 times the measured."}, "notes": ["BoltzTraP2 interpolated the bands from 1530 irreducible k-points. The sums over the Fermi surface are at 300 K, without spin–orbit coupling. The plasma frequency is Drude's, unscreened. All electrons are taken to have one mean free path λ, which isn't calculated. Correlations that make electrons heavier are left out."], "structure": {"cell": {"a": 9.718, "b": 4.197, "c": 6.579, "beta": 131.77}, "sites": [["Sc", "2a", 0, 0, 0], ["Sc", "2a", 0.0729, 0, 0.5724], ["Ni", "2a", 0.3617, 0, 0.5627], ["Ga", "2a", 0.3677, 0, 0.1834], ["Ga", "2a", 0.6805, 0, 0.9542], ["Ga", "2a", 0.7087, 0, 0.4195]], "relaxed_in": "r²SCAN", "starting_structure": "a calculated one from the Alexandria database"}, "values": {"plasma_frequency_eV": 3.34, "rms_fermi_velocity_1e5_m_per_s": 3.9, "resistivity_times_mean_free_path_1e-16_ohm_m2": 18.5, "lowest_plasma_frequency_eV": 3.02, "highest_plasma_frequency_eV": 3.57, "resistivity_times_mean_free_path_along_best_axis_1e-16_ohm_m2": 16.0, "resistivity_times_mean_free_path_along_worst_axis_1e-16_ohm_m2": 22.2}, "ground_state": {"method": "r²SCAN", "program": "dft", "energy_above_hull_meV_per_atom": 42, "magnetic_order": "none"}, "notes_on_the_results": {"notes": ["The plasma frequency is 3.57 eV at 7° from the normal to the ab plane, 3.40 along b and 3.02 at 7° from a, with a root mean square of 3.34. On their own k-mesh, these sums have 0.47 states per eV and atom at the Fermi level.", "The resistivity times λ is 16.0 × 10⁻¹⁶ Ω m² at 11° from the normal to the ab plane, 18.3 along b and 22.2 at 11° from a, with a harmonic mean of 18.5."]}, "run_times": {"this_property": ["r²SCAN single point with band energies (6 atoms, 480 k-points, bands at 216 k-points): 49 s on 4 vCPUs (Intel Xeon).", "r²SCAN single point with band energies, 4 runs (6 atoms, 480 k-points): from 14 s (bands at 320 k-points) to 36 s (bands at 1,530 k-points) on 16 vCPUs (AMD EPYC), summing to 85 s.", "BoltzTraP2, band interpolation and Boltzmann transport, 3 runs (6 atoms, 4 bands): from 4 s (216 irreducible k-points) to 10 s (1,530 irreducible k-points) on 4 vCPUs (AMD EPYC), summing to 19 s.", "Together these used 27 vCPU-minutes."]}}